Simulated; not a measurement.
{"formula": "Cs2GeTe4", "space_group": "Pnma", "property": "band gap under pressure", "method": {"name": "r²SCAN+rVV10, from cells of slightly less and more volume with the shape and atoms relaxed, at 0 K", "program": "dft", "known_error": "In our tests of r²SCAN on nine mostly stiff crystals without moments, the gap's dE/d ln V was on average 1.0 eV from the measured one and its dE/dP 7 meV per GPa, though a soft crystal's error per GPa can be many times that."}, "notes": ["The slopes leave out spin–orbit coupling, which can change them.", "The remaining notes are on the crystal's structure and ground state.", "Without spin–orbit coupling, a narrow gap in r²SCAN+rVV10 of a compound of Sb, Te, Hg or Tl can be too wide as well as too narrow."], "caution": "The crystal's structure or ground state is in some doubt; see the notes after the results.", "structure": {"cell": {"a": 12.548, "b": 11.559, "c": 7.642}, "sites": [["Cs", "8d", 0.1447, 0.0573, 0.0965], ["Ge", "4c", 0.4381, 0.25, 0.9931], ["Te", "4c", 0.2891, 0.25, 0.7582], ["Te", "4c", 0.3817, 0.25, 0.3162], ["Te", "8d", 0.0696, 0.0767, 0.5861]], "relaxed_in": "r²SCAN+rVV10", "starting_structure": "a calculated one from the Materials Project"}, "values": {"gap_slope_with_pressure_meV_per_GPa": -81.7, "gap_slope_with_log_volume_eV": 1.35, "least_direct_gap_slope_with_log_volume_eV": 1.17, "hydrostatic_bulk_modulus_GPa": 16.6}, "ground_state": {"method": "r²SCAN+rVV10", "program": "dft", "energy_above_hull_meV_per_atom": 0, "band_gap_eV": 0.66, "band_gap_with_spin_orbit_eV": 0.6, "magnetic_order": "none"}, "notes_on_the_results": {"notes": ["With 2% less and more volume (steps of 0.02 in ln V), and the shape and atoms relaxed, the pressure changes by +0.35 and −0.31 GPa, which is a bulk modulus of 16.6 GPa. Each 1% of volume changes a by 0.46%, b by 0.22% and c by 0.32%.", "The r²SCAN+rVV10 gap changes by −25 meV when squeezed and by +29 meV when stretched, so dE/d ln V is 1.35 eV and dE/dP is −81.7 meV per GPa.", "The least direct gap changes by −22 meV when squeezed and by +25 meV when stretched, so its dE/d ln V is 1.17 eV and its dE/dP is −70.9 meV per GPa.", "The remaining notes are on the crystal's structure and ground state.", "Learned potentials relaxed some other structures of this formula and put them higher, and DFT didn't calculate them, so one may still be lower."]}, "run_times": {"this_property": ["r²SCAN+rVV10 relaxation in a fixed cell, 6 runs (28 atoms, 54 k-points): from 15 s (1 step) to 1.9 min (7 steps) on 16 vCPUs, summing to 5.4 min.", "r²SCAN+rVV10 single point with band energies, 3 runs (28 atoms, 24 k-points, bands at 21 k-points): 13 to 24 s each on 16 vCPUs, summing to 61 s.", "Together these used 1.7 vCPU-hours."]}}